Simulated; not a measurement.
{"formula": "Cs2LiNiF6", "space_group": "C2/m", "property": "electric field gradients and quadrupole couplings", "method": {"name": "r²SCAN+U (U = 2.4 eV on Ni)", "program": "our DFT code", "known_error": "In our tests on 74 crystals, none a known magnet or with a U, 83 quadrupole couplings lay typically 10% from the measured ones, but small ones can be far off, and in four salts with nearly degenerate d orbitals Fe's Mössbauer splittings were mostly 1.6 to 3 times too large."}, "notes": ["The gradients are for atoms at rest. Vzz is the tensor's principal value of largest size. A coupling is the size of eQVzz/h, for the isotope's tabulated quadrupole moment Q (Stone, IAEA, INDC(NDS)-0833, 2021). A site's number counts its element's sites in the structure's order.", "The gradient at Ni is less sure than the known error says. In our repeats of gradients over 0.3 × 10²¹ V/m² that passed our other checks, our DFT code's and VASP's sizes differed by over a quarter at 17 of 48 sites of Ni and 12 of 44 of Ir, against 4% of all others.", "The gradients are those of the magnetic state, whose order, uneven filling of the orbitals or slight distortion can give a site a gradient or an asymmetry that the structure's symmetry forbids. Where it makes a site's atoms differ, the largest is given. An NQR line leaves out the hyperfine field of that order, which would split it.", "The remaining notes are on the crystal's structure and ground state.", "In our tests on five chlorides and bromides, the gap in r²SCAN with a U was up to 1.5 eV too narrow. We have tested no fluoride, whose gap may be several eV too narrow.", "r²SCAN+U can choose the wrong magnetic order, or give one to a crystal that really has none.", "With a U, an order of the d orbitals can distort a crystal far more than it really does."], "caution": "The crystal's structure or ground state is in some doubt; see the notes after the results.", "structure": {"cell": {"a": 10.623, "b": 6.264, "c": 4.993, "beta": 90.73}, "sites": [["Cs", "4i", 0.3369, 0, 0.2357], ["Li", "2a", 0, 0, 0], ["Ni", "2c", 0, 0, 0.5], ["F", "4i", 0.1359, 0, 0.7155], ["F", "8j", 0.0711, 0.2081, 0.263]], "relaxed_in": "r²SCAN+U (U = 2.4 eV on Ni)", "starting_structure": "a calculated one, made by putting other elements into a structure from the Materials Project or the Crystallography Open Database and relaxing it with the learned potential PET-OMat"}, "values": {"sites": {"Cs": {"Vzz_1e21_V_per_m2": 5.14, "asymmetry": 0.34, "isotope": "133Cs", "quadrupole_coupling_size_MHz": 0.426, "highest_NQR_line_MHz": 0.09}, "Li": {"Vzz_1e21_V_per_m2": 0.126, "asymmetry": 0.56, "Vzz_axis": "at 67° to its shortest bond (to F)", "isotope": "7Li", "quadrupole_coupling_size_MHz": 0.122, "highest_NQR_line_MHz": 0.064}, "Ni": {"Vzz_1e21_V_per_m2": 15.4, "asymmetry": 0.16, "isotope": "61Ni", "quadrupole_coupling_size_MHz": 60.3, "highest_NQR_line_MHz": 30.3}, "F1": {"Vzz_1e21_V_per_m2": 17.4, "asymmetry": 0.11}, "F2": {"Vzz_1e21_V_per_m2": 10.4, "asymmetry": 0.19}}}, "ground_state": {"method": "r²SCAN+U", "program": "our DFT code", "energy_above_hull_meV_per_atom": 12, "magnetic_order": "ferromagnetic", "kind_of_order_is_decided_in_this_method": false}, "notes_on_the_results": {"notes": ["The remaining notes are on the crystal's structure and ground state.", "The crystal's relaxation began in space group P-3m1 with 10 atoms in the primitive cell, and didn't keep that symmetry.", "The magnetic order is undecided, since the lowest states are too close to rank with confidence.", "The electrons with a U may settle in several states, and this is the lowest that a search found in this cell."]}, "run_times": {"this_property": ["Our DFT code, r²SCAN+U single point with electric field gradients (10 atoms, 240 k-points, spin-polarised): 26 s on 16 vCPUs (Intel Xeon)."]}}